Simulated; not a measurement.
{"formula": "Ti2C", "space_group": "R-3m", "property": "surface energy and work function", "of": {"face": "(1 0 -1 4)", "termination": "Ti2C, with Ti2C at 2.15 Å beneath it as cut"}, "method": {"name": "r²SCAN on a slab", "program": "dft", "known_error": "In our r²SCAN tests, work functions were 0.2 eV too low on average and up to 0.7 (37 faces of 16 crystals), and five elements' mean surface energies within 21% of measurement; compounds' are untested."}, "notes": ["The surface stress is rough: in our test on one face of a metal, it went from 0.8 to 1.9 N/m with the mesh and the thickness.", "The cut breaks 43.4 Ti–Ti (2.88 to 3.11 Å) and 10.8 Ti–C (2.11 Å) bonds per nm², for the two new faces together.", "The slab is bare and stoichiometric. A learned potential (PET-OMat) chose its cut and starting positions, from which r²SCAN relaxed it. A reconstruction may have been missed, and no other thickness was tried."], "caution": "The crystal's structure or ground state is in some doubt; see the notes after the results.", "structure": {"cell": {"a": 3.078, "c": 14.462}, "sites": [["Ti", "6c", 0, 0, 0.2548], ["C", "3a", 0, 0, 0]], "relaxed_in": "r²SCAN", "starting_structure": "a calculated one from the Alexandria database", "slab": {"atoms": 21, "thickness_A": 15.0, "surface_cell": {"a": 3.08, "b": 5.99, "gamma": 90.0}}}, "values": {"surface_energy_J_per_m2": 2.04, "work_function_eV": 3.85, "tensile_surface_stress_averaged_over_directions_N_per_m": 1.7, "outer_atoms_move_out_from_slab_middle_A": {"Ti": {"least": -0.21, "greatest": -0.06}, "C": 0.07}}, "ground_state": {"method": "r²SCAN", "program": "dft", "energy_above_hull_meV_per_atom": 20, "magnetic_order": "none"}, "notes_on_the_results": {"notes": ["The remaining notes are on the crystal's structure and ground state.", "Another structure of this formula, one from the Materials Project in space group Fd-3m, lies 15 meV per atom below the crystal."]}, "run_times": {"this_property": ["The learned potential PET-OMat, first guess at the structure, which DFT may not use (3 atoms): 11 s on 4 vCPUs (AMD EPYC).", "The learned potential PET-OMat, screening and relaxations of candidate slabs, 3 runs (at most 112 atoms): from 34 s (1 face) to 2.0 min (12 faces) on 16 vCPUs (AMD EPYC), summing to 3.2 min.", "r²SCAN relaxation in a fixed cell (9 atoms, 144 k-points, cell with vacuum, 4 steps): 14 s on 4 vCPUs (Intel Xeon).", "r²SCAN relaxation in a fixed cell, 2 runs (cell with vacuum, 6 steps): 23 s (21 atoms, 84 k-points) and 36 s (18 atoms, 144 k-points) on 16 vCPUs (Intel Xeon).", "r²SCAN single point, 4 runs: from 14 s (9 atoms, 324 k-points, cell with vacuum) to 39 s (3 atoms, 5,580 k-points) on 4 vCPUs (Intel Xeon), summing to 1.8 min.", "r²SCAN single point, 2 runs (cell with vacuum): 25 s (21 atoms, 180 k-points) and 28 s (18 atoms, 198 k-points) on 16 vCPUs (Intel Xeon).", "Together these used 91 vCPU-minutes.", "These runs were for 3 cuts of its faces together."]}}